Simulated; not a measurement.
{"formula": "CdZn3Se4", "space_group": "P-43m", "property": "point defect", "of": {"defect": "Zn on Cd's site"}, "method": {"name": "r²SCAN supercell at one k-point, searched from several starting structures in PBEsol, corrected for its size, and set against HSE06's band edges", "program": "VASP 6.6.1, with our DFT code for the band edges and the permittivity, and pydefect 0.10.1 for the correction", "known_error": "This sort of defect wasn't checked systematically, but donors' levels deeper than 0.1 eV were 0.4 eV from measured ones on average, and anion vacancies' 0.6 eV; formation energies were 0.5 eV off for Schottky and Frenkel pairs, nearly all in halides, and a like calculation of neutral oxygen vacancies was 0.8 eV off."}, "notes": ["An electron that might trap itself beside it wasn't sought. Only the nearest neighbours are listed, so longer bonds may be left out.", "The remaining notes are on the crystal's structure and ground state.", "The gap in r²SCAN is typically 20 to 30% too narrow, by our tests."], "caution": "The crystal's structure or ground state is in some doubt; see the notes after the results.", "values": {"host_band_gap_eV": 2.1, "stable_charges": [0], "transition_levels": [], "formation_energy_with_fermi_level_at_valence_band_top_eV": {"+2": 0.9, "0": -0.1}, "formation_energy_with_fermi_level_in_mid_gap_eV": -0.1, "growth_for_these_energies": {"favours_the_defect": "most", "chemical_potentials_from_elements_at_0_K_eV": {"Zn": -0.17, "Cd": 0.0}, "in_equilibrium_with": ["the phases into which the crystal would decompose, in its place", "solid CdSe from the Materials Project", "solid ZnSe from the Materials Project"]}}, "structure": {"cell": {"a": 5.783}, "sites": [["Cd", "1a", 0, 0, 0], ["Zn", "3c", 0, 0.5, 0.5], ["Se", "4e", 0.2615, 0.2615, 0.2615]], "relaxed_in": "r²SCAN", "starting_structure": "a calculated one from the Materials Project"}, "ground_state": {"method": "r²SCAN", "program": "our DFT code", "energy_above_hull_meV_per_atom": 14, "magnetic_order": "none"}, "notes_on_the_results": {"notes": ["Charges from +2 to −2 were calculated, in a supercell of 48 atoms whose images lie 10.0 Å apart. There, at one mean-value k-point, away from Γ, VASP relaxed 17 defect structures with PBEsol, and then, with r²SCAN, the best at each charge that the defect held. A relaxation stops, often at its first step in the second functional, once it is predicted to gain under 4 meV more in the first or 8 meV in the second, and that gain is counted. One that runs out of steps may have up to 50 meV left. The size correction (after Kumagai and Oba) uses a static permittivity of 9.7.", "Aligned by the mean electrostatic potential, HSE06's valence-band top lies 0.32 eV below r²SCAN's, and its conduction-band bottom 0.21 eV above r²SCAN's, whose gap is 1.57 eV with the supercell's settings. Unless it is said below, a deep level stays put while those edges move, so its depth changes by that edge's shift.", "The defect is neutral at every Fermi level, with no level in the gap. No positive state was found to be stable in the gap (though the crossing (+2/0) lies only 0.50 eV inside the valence band).", "At a charge of 0, it has 4 Se at 2.47 Å, where Cd had 4 Se at 2.62 Å.", "These energies put the crystal 14 meV per atom above its competing phases of other formulas, which is within the functional's error, so it is taken as level with them, which narrows the chemical potentials' range or fixes them.", "The remaining notes are on the crystal's structure and ground state.", "Learned potentials relaxed some other structures of this formula and put them higher, and DFT didn't calculate them, so one may still be lower."]}, "run_times": {"this_property": ["Our DFT code, r²SCAN single point (8 atoms, 54 k-points): 6 s on 4 vCPUs (Intel Xeon).", "Our DFT code, HSE06 single point (8 atoms, 54 k-points): 16 s on 16 vCPUs (Intel Xeon).", "Our DFT code, r²SCAN single point with band energies (8 atoms, 5×5×5 k-mesh, bands at 4 k-points): 6 s on 4 vCPUs (Intel Xeon).", "Our DFT code, r²SCAN DFPT Γ-point phonons, permittivity and Born charges with their ground state (8 atoms, 5×5×5 k-mesh, 7×7×7 k-mesh for the density and further k-points of its own for the field's response): 54 s on 16 vCPUs (Intel Xeon).", "pydefect, finite-size charge corrections, 14 runs: 2 to 4 s each on 4 vCPUs (AMD EPYC), summing to 42 s.", "Its runs, timed or not, include those on the perfect crystal, and any on an element, but not those behind its hull of competing phases."]}}